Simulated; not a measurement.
{"formula": "La4PtAu3", "space_group": "Pmm2", "property": "surface energy and work function", "of": {"face": "(0 1 0)", "terminations": ["La2Au2, with La2PtAu at 2.38 Å beneath it as cut", "La2PtAu, with La2Au2 at 2.38 Å beneath it as cut"]}, "method": {"name": "r²SCAN on a slab", "program": "dft", "known_error": "In our r²SCAN tests, work functions were 0.2 eV too low on average and up to 0.7 (37 faces of 16 crystals), and five elements' mean surface energies within 21% of measurement; compounds' are untested."}, "notes": ["The surface stress is rough: in our test on one face of a metal, it went from 0.8 to 1.9 N/m with the mesh and the thickness.", "The cut breaks 13.2 La–Au (3.13 to 3.17 Å), 8.8 La–La (3.81 to 4.00 Å), 4.4 La–Pt (3.14 Å), 2.2 Au–Au (3.11 Å) and 2.2 Pt–Au (3.14 Å) bonds per nm², for the two new faces together.", "The slab's two sides differ, so its energy and stress are their means, and any pair of numbers is in the order of the terminations.", "The slab is bare and stoichiometric. A learned potential (PET-OMat) chose its cut and starting positions, from which r²SCAN relaxed it, with its middle held. A reconstruction may have been missed, and no other thickness was tried.", "The values leave out spin–orbit coupling."], "values": {"mean_surface_energy_J_per_m2": 0.97, "work_function_eV": [3.04, 2.92], "mean_tensile_surface_stress_averaged_over_directions_N_per_m": 1.0, "outer_atoms_move_out_from_slab_middle_A": [{"La": {"least": -0.21, "greatest": -0.03}, "Au": -0.11}, {"La": {"least": -0.06, "greatest": 0.04}, "Pt": -0.32, "Au": -0.07}]}, "structure": {"cell": {"a": 3.991, "b": 4.754, "c": 11.424}, "sites": [["La", "1a", 0, 0, 0], ["La", "1b", 0, 0.5, 0.2807], ["La", "1c", 0.5, 0, 0.5189], ["La", "1d", 0.5, 0.5, 0.7796], ["Pt", "1a", 0, 0, 0.7361], ["Au", "1b", 0, 0.5, 0.5571], ["Au", "1c", 0.5, 0, 0.2324], ["Au", "1d", 0.5, 0.5, 0.0572]], "relaxed_in": "r²SCAN", "starting_structure": "a calculated one from the Alexandria database", "slab": {"atoms": 24, "thickness_A": 14.3, "surface_cell": {"a": 3.99, "b": 11.42, "gamma": 90.0}}}, "ground_state": {"method": "r²SCAN", "program": "dft", "energy_above_hull_meV_per_atom": 4, "magnetic_order": "none"}, "run_times": {"this_property": ["The learned potential PET-OMat, first guess at the structure, which DFT may not use (8 atoms): 8 s on 4 vCPUs (Intel Xeon).", "The learned potential PET-OMat, screening and relaxations of candidate slabs, 3 runs (at most 112 atoms): from 33 s (1 face) to 3.4 min (13 faces) on 16 vCPUs (AMD EPYC), summing to 4.9 min.", "r²SCAN relaxation in a fixed cell, 5 runs (cell with vacuum): from 12 s (8 atoms, 80 k-points, 4 steps) to 6.2 min (48 atoms, 20 k-points, 5 steps) on 16 vCPUs, summing to 8.7 min.", "r²SCAN single point, 2 runs (8 atoms, 168 k-points, cell with vacuum): 54 to 89 s each on 4 vCPUs (Intel Xeon).", "r²SCAN single point, 7 runs: from 21 s (8 atoms, 980 k-points) to 3.0 min (48 atoms, 42 k-points, cell with vacuum) on 16 vCPUs, summing to 8.2 min.", "Together these used 6.0 vCPU-hours.", "These runs were for 5 cuts of its faces together."]}}